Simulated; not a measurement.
{"formula": "Na5P3O10", "space_group": "C2/c", "property": "orbital make-up of the electronic states", "method": {"name": "r²SCAN, with Löwdin's projections of the states", "program": "our DFT code", "known_error": "In our tests on 61 crystals, our DFT code and VASP agreed within 0.05 eV on a centre and 1 point on a share nine times in ten, but another choice of orbitals often changes a share by 10 to 60% of itself, and typically moves a centre by 0.1 eV, or by 0.3 for an early metal's d and 0.7 for a metal's p."}, "notes": ["Our DFT code projects the states on free atoms' orbitals, made orthogonal by Löwdin's method, and our own script averages over energy, so counts and shares are approximate.", "A shell's centre is the mean energy of the middle 80% of its filled states, over all its element's atoms, and its marks are the means around their 10% and 90% points. Its count includes its share of the bonds, so a formally empty shell has one too.", "What a shell has below the lowest energy that is counted, as in the 2s bands of N, O and F, is left out, so its count can be short.", "Energies are from the valence-band top, and states are counted down to −12 eV. A shell may have gaps between its marks, so its centre is a mean and needn't be a level. Weight in a distant band can pull a mark far out, and the centre too.", "The shares of the highest filled and the lowest empty state are means over any states that are degenerate with them. Those within 0.3 eV can differ, since a flatter band nearby can outweigh that state.", "The remaining notes are on the crystal's structure and ground state.", "A real form can lie above another if it is made at high pressure or temperature. DFT can also misrank two forms, as r²SCAN puts rutile above anatase, and hcp Co above bcc.", "The gap in r²SCAN is typically 20 to 30% too narrow, by our tests."], "caution": "Some of these results are doubtful; see the notes after them.", "structure": {"cell": {"a": 9.645, "b": 5.332, "c": 18.49, "beta": 97.05}, "sites": [["Na", "4c", 0.25, 0.25, 0], ["Na", "8f", 0.0774, 0.2693, 0.5654], ["Na", "8f", 0.2148, 0.3228, 0.8254], ["P", "4e", 0, 0.1013, 0.25], ["P", "8f", 0.0801, 0.2268, 0.4008], ["O", "8f", 0.0496, 0.2895, 0.0638], ["O", "8f", 0.0417, 0.3028, 0.3137], ["O", "8f", 0.115, 0.0502, 0.9032], ["O", "8f", 0.1258, 0.0424, 0.7338], ["O", "8f", 0.2022, 0.3978, 0.4251]], "relaxed_in": "r²SCAN", "starting_structure": "a measured one from the Crystallography Open Database"}, "values": {"filled_shells": {"P 3p": {"electrons_per_atom": 1.1, "centre_eV": -4.82, "lower_mark_eV": -8.8, "upper_mark_eV": -2.1}, "O 2p": {"electrons_per_atom": 5.1, "centre_eV": -2.42, "lower_mark_eV": -5.9, "upper_mark_eV": -0.3}}, "shares_within_0.3_eV_of_the_valence_band_top_percent": {"O 2p": 99, "the rest": 1}, "shares_within_0.3_eV_of_the_conduction_band_bottom_percent": {"O 2p": 2, "the rest": 98}, "shares_of_the_highest_filled_state_percent": {"O 2p": 99, "the rest": 1}, "shares_of_the_lowest_empty_state_percent": {"O 2p": 1, "the rest": 99}}, "ground_state": {"method": "r²SCAN", "program": "our DFT code", "energy_above_hull_meV_per_atom": 7, "magnetic_order": "none"}, "notes_on_the_results": {"notes": ["The rest of the states lies in shells that aren't named, such as most elements' outer s, or in no orbital, as between the atoms. At the conduction-band bottom it is so large that the named shells are a poor description. Most metals' empty p shells aren't projected on, so their neighbours' counts and shares take in part of that weight.", "The remaining notes are on the crystal's structure and ground state.", "The crystal lies 7 meV per atom above another structure of this formula, a measured one (COD 2310553) in space group C2/c too but with its atoms arranged differently."]}, "run_times": {"this_property": ["Our DFT code, r²SCAN single point with density of states (36 atoms, 108 k-points, 432-point k-mesh for the density of states): 67 s on 16 vCPUs (AMD EPYC)."]}}